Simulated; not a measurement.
{"formula": "YBiO3", "space_group": "R3c", "property": "point defect", "of": {"defect": "Y on Bi's site"}, "method": {"name": "r²SCAN supercell at one k-point, searched from several starting structures in PBEsol, corrected for its size, and set against HSE06's band edges", "program": "VASP 6.6.1, with our DFT code for the band edges and the permittivity, and pydefect 0.10.1 for the correction"}, "notes": ["Charges from +2 to −2 were calculated, in a supercell of 60 atoms whose images lie 10.5 Å apart. There, at one mean-value k-point, away from Γ, VASP relaxed 17 defect structures with PBEsol, and then, with r²SCAN, the best at each charge that the defect held. A relaxation stops, often at its first step in the second functional, once it is predicted to gain under 4 meV more in the first or 8 meV in the second, and that gain is counted. One that runs out of steps may have up to 50 meV left. The size correction (after Kumagai and Oba) uses a static permittivity of 21 to 26 by axis.", "The band edges are HSE06's, by our DFT code, 4.3 eV apart. Aligned by the mean electrostatic potential, HSE06's valence-band top lies 0.55 eV below r²SCAN's, and its conduction-band bottom 0.18 eV above r²SCAN's, whose gap is 3.57 eV with the supercell's settings. These values leave out spin–orbit coupling, which narrows the ground state's gap by 0.46 eV. Unless it is said below, a deep level stays put while those edges move, so its depth changes by that edge's shift.", "An electron that might trap itself beside it wasn't sought. This Y has its usual valence at a charge of 0, so at −2 the last electrons may be trapped on the host's atoms beside it. This Y has no valence electron left to give once the defect's charge is 0, so at +2 the further holes are on the host's atoms. Only the nearest neighbours are listed, so longer bonds may be left out.", "The remaining notes are on the crystal's structure and ground state.", "With spin–orbit coupling a gap in r²SCAN is usually too narrow, so it needn't be nearer the real one than the gap without."], "caution": "Some of these results are doubtful; see the notes after them.", "structure": {"cell": {"a": 6.055, "c": 15.025}, "sites": [["Y", "6a", 0, 0, 0], ["Bi", "6a", 0, 0, 0.2119], ["O", "18b", 0.0464, 0.2907, 0.1118]], "relaxed_in": "r²SCAN", "starting_structure": "a calculated one from the Materials Project"}, "values": {"stable_charges": null, "transition_levels": null, "formation_energy_with_fermi_level_at_valence_band_top_eV": null, "formation_energy_with_fermi_level_in_mid_gap_eV": null}, "ground_state": {"method": "r²SCAN", "program": "our DFT code", "energy_above_hull_meV_per_atom": 65, "magnetic_order": "none"}, "notes_on_the_results": {"notes": ["The defect's levels aren't settled, since the search for a trapped hole found only one that has at most a quarter of its orbital on any one atom, and whose depth this method can't give. Such a carrier can still be a small polaron that one atom shares with its neighbours. By r²SCAN or r²SCAN+rVV10, with the self-interaction taken out, most that we examined had over two thirds of their orbital on seven atoms.", "What follows is what came out all the same, and none of it is settled. As the Fermi level rises through the gap, the defect's charge goes from +2 to 0, then −2. (+2/0) isn't settled: at a charge of +1, its electron might trap itself in so polar a crystal, and no distortion that would trap it was calculated. Whatever that state's energy, the charges +2 and 0 cross 0.93 eV above the valence-band top and 3.38 eV below the conduction-band bottom. The charge of 0 may not be stable at all, since the state at a charge of +1 may lie lower. (0/−2) lies 3.67 eV above the valence-band top and 0.64 eV below the conduction-band bottom. It takes more than one electron at once, but there the charge −1 lies 0.07 eV higher, so near that a negative U isn't shown.", "At a charge of 0, it has 6 O at 2.30 to 2.38 Å, where Bi had 6 O at 2.22 to 2.64 Å. At a charge of +2, it has 6 O at 2.29 to 2.58 Å, where Bi had 6 O at 2.22 to 2.64 Å. At a charge of −2, it has 6 O at 2.27 to 2.42 Å, where Bi had 6 O at 2.22 to 2.64 Å.", "Formation energy, not settled: 0.30 eV with the Fermi level in mid-gap (−1.55 eV at the valence-band top and −0.97 eV at the conduction-band bottom), under the conditions of growth that favour the defect most, with chemical potentials, counted from the elements at 0 K, of −6.37 eV for Y and 0.00 eV for Bi, in equilibrium with solid Y₂O₃ from the Materials Project and solid Y₃Bi₅O₁₂ (structure by analogy). Where the energy is below zero, the defect would form until it had moved the Fermi level. These energies put the crystal 65 meV per atom above its competing phases of other formulas, so it is taken as level with them, which narrows the chemical potentials' range or fixes them.", "At a charge of −2 the defect can capture a hole from the valence-band top, which frees 3.60 eV. Its luminescence isn't settled, since its levels aren't, so these numbers are only for information. The atoms then move, by 12.7 amu^½ Å in mass-weighted distance, and give 1.41 eV to phonons, so the emission peaks at 2.19 eV. Of that relaxation, 0.19 eV is the correction for the cell's size, mostly for the ions' polarisation beyond it. The motion and its forces are only those within the cell. By the forces that set off that motion, the phonons' mean energy is 28 meV, and so the Huang–Rhys factor is 51. That makes the band 0.46 eV wide at half its height in the cold, and 0.66 eV at 300 K. The two states' parabolas cross 0.85 eV up, which is the classical barrier to capture without light. Any error in HSE06's gap passes into these energies. This capture is at the level (−1/−2), 3.60 eV above the valence-band top and 0.71 eV below the conduction-band bottom. That isn't among the levels above, since the state at a charge of −1 misses being stable by 0.07 eV where it comes nearest. In that state, with one unpaired electron and 65% of the atoms' spin on one Bi, it has 6 O at 2.28 to 2.38 Å, where Bi had 6 O at 2.22 to 2.64 Å.", "These further numbers aren't settled. At a charge of +1 the search for a trapped hole found one that is bound by 0.63 eV, but only 21% of it lies on its leading atom. The distortion that traps the hole costs 0.78 eV, so that its light would peak at 2.89 eV. With a calculated band mass of 0.82 free-electron masses, a hydrogen-like model would bind the electron at a charge of +1 by roughly 0.077 eV.", "The remaining notes are on the crystal's structure and ground state.", "Another structure of this formula, one built by analogy in space group C2/c, lies 14 meV per atom below the crystal.", "Without spin–orbit coupling, a wide gap in r²SCAN of an oxide of Bi is typically within about 10% of the measured edge of absorption."], "on_the_method": {"known_error": "This sort of defect wasn't checked systematically, but donors' levels deeper than 0.1 eV were 0.4 eV from measured ones on average, and anion vacancies' 0.6 eV; formation energies were 0.5 eV off for Schottky and Frenkel pairs, nearly all in halides, and a like calculation of neutral oxygen vacancies was 0.8 eV off."}}, "run_times": {"this_property": ["Our DFT code, r²SCAN single point (10 atoms, 4×4×4 k-mesh): 9 s on 4 vCPUs (Intel Xeon Platinum 8488C).", "Our DFT code, HSE06 single point with band energies (10 atoms, 3×3×3 k-mesh, bands at 4 k-points): 24 s on 16 vCPUs (AMD EPYC).", "Our DFT code, r²SCAN single point with band energies (10 atoms, 5×5×5 k-mesh, bands at 4 k-points): 8 s on 4 vCPUs (AMD EPYC).", "Our DFT code, r²SCAN DFPT Γ-point phonons, permittivity and Born charges with their ground state (10 atoms, 4×4×4 k-mesh, further k-points of its own for the field's response): 20 s on 16 vCPUs (AMD EPYC).", "pydefect, finite-size charge corrections, 23 runs: 2 to 5 s each on 4 vCPUs (AMD EPYC), summing to 71 s.", "Its runs, timed or not, include those on the perfect crystal, and any on an element, but not those behind its hull of competing phases."]}}